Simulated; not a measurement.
{"formula": "Ti4GeC2Bi", "space_group": "P-6m2", "property": "plasma frequency and Fermi velocity", "method": {"name": "r²SCAN", "program": "The DFT code and BoltzTraP2 26.3.1", "known_error": "In our tests on 28 metals, its plasma frequencies missed the measured ones by 13% in the median and were mostly too high, most of all in the magnets Fe and FeSn, at 1.7 and 2.6 times the measured."}, "notes": ["BoltzTraP2 interpolated the bands from 340 irreducible k-points. The sums over the Fermi surface are at 300 K, without spin–orbit coupling. The plasma frequency is Drude's, unscreened. All electrons are taken to have one mean free path λ, which isn't calculated. Correlations that make electrons heavier are left out."], "values": {"plasma_frequency_eV": 4.94, "rms_fermi_velocity_1e5_m_per_s": 4.95, "resistivity_times_mean_free_path_1e-16_ohm_m2": 10.7, "lowest_plasma_frequency_eV": 2.24, "highest_plasma_frequency_eV": 5.84, "resistivity_times_mean_free_path_along_best_axis_1e-16_ohm_m2": 7.8, "resistivity_times_mean_free_path_along_worst_axis_1e-16_ohm_m2": 43.9}, "structure": {"cell": {"a": 3.19, "c": 13.266}, "sites": [["Ti", "2g", 0, 0, 0.3201], ["Ti", "2h", "1/3", "2/3", 0.1542], ["Ge", "1a", 0, 0, 0], ["C", "2i", "2/3", "1/3", 0.2394], ["Bi", "1d", "1/3", "2/3", 0.5]], "relaxed_in": "r²SCAN", "starting_structure": "a calculated one from the Open Quantum Materials Database"}, "ground_state": {"method": "r²SCAN", "program": "dft", "energy_above_hull_meV_per_atom": 85, "magnetic_order": "none"}, "notes_on_the_results": {"notes": ["The plasma frequency is 5.84 eV in the ab plane and 2.24 along c, with a root mean square of 4.94. On their own k-mesh, these sums have 0.56 states per eV and atom at the Fermi level.", "The resistivity times λ is 7.80 × 10⁻¹⁶ Ω m² in the ab plane and 43.9 along c, with a harmonic mean of 10.7."]}, "run_times": {"this_property": ["r²SCAN single point with band energies, 2 runs (8 atoms, 432 k-points): 18 s (bands at 81 k-points) and 23 s (bands at 144 k-points) on 4 vCPUs (AMD EPYC).", "r²SCAN single point with band energies, 3 runs (8 atoms, 432 k-points): from 12 s (bands at 340 k-points) to 18 s (bands at 320 k-points) on 16 vCPUs, summing to 45 s.", "BoltzTraP2, band interpolation and Boltzmann transport, 3 runs (8 atoms, 8 bands): from 5 s (81 irreducible k-points) to 6 s (340 irreducible k-points) on 4 vCPUs (AMD EPYC), summing to 16 s.", "Together these used 16 vCPU-minutes."]}}